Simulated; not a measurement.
{"formula": "Sr2UZrO6", "space_group": "P2_1/c", "property": "orbital make-up of the electronic states", "method": {"name": "r²SCAN+U (U = 1 eV on uranium), with Löwdin's projections of the states", "program": "dft", "known_error": "We haven't tested it with a U on an f shell, and without a U another choice of orbitals often changes a share by 10 to 60% of itself, and typically moves a centre by 0.1 eV, or by 0.3 for an early metal's d and 0.7 for a metal's p."}, "notes": ["The DFT code projects the states on free atoms' orbitals, made orthogonal by Löwdin's method, and our own script averages over energy, so counts and shares are approximate.", "A shell's centre is the mean energy of the middle 80% of its filled states, over all its element's atoms, and its marks are the means around their 10% and 90% points. Its count includes its share of the bonds, so a formally empty shell has one too.", "What a shell has below the lowest energy that is counted, as in the 2s bands of N, O and F, is left out, so its count can be short.", "Energies are from the valence-band top, and states are counted down to −12 eV. A shell may have gaps between its marks, so its centre is a mean and needn't be a level. Weight in a distant band can pull a mark far out, and the centre too.", "The U lowers the filled states of the shell that it acts on and raises the empty ones, so these figures depend on its size.", "In reality the 5f states of U are much changed by spin–orbit coupling and by correlation, which are left out, so their figures are only a rough guide.", "The shares of the highest filled and the lowest empty state are means over any states that are degenerate with them. Those within 0.3 eV can differ, since a flatter band nearby can outweigh that state.", "The rest of the states lies in shells that aren't named, such as most elements' outer s, or in no orbital, as between the atoms. Most metals' empty p shells aren't projected on, so their neighbours' counts and shares take in part of that weight.", "The empty d shell of Sr is projected on for the shares, and not for the counts.", "The d shells of Sr and U are wide enough to take in part of the neighbours' states, so their weight in the filled states can be too high.", "The remaining notes are on the crystal's structure and ground state.", "The ground state's moments on uranium are the spins alone, without the orbital moments that spin–orbit coupling brings. The real moments on uranium, and their order, may be quite different, or they may vanish.", "In our tests on UO₂, CeO₂ and CeF₃, the gap in r²SCAN+U was about 1 to 3 eV too narrow (against the measured gaps in Chen and Kaltsoyannis, J. Phys. Chem. C 126, 11426, 2022; Lukens et al., Chemical Science, 2023; and Itoh et al., Journal of Luminescence, 2009).", "With spin–orbit coupling a gap in r²SCAN+U is usually too narrow, so it needn't be nearer the real one than the gap without.", "r²SCAN+U can choose the wrong magnetic order, or give one to a crystal that really has none."], "caution": "The crystal's structure or ground state is in some doubt; see the notes after the results.", "structure": {"cell": {"a": 5.93, "b": 6.008, "c": 10.303, "beta": 125.22}, "sites": [["Sr", "4e", 0.2594, 0.0405, 0.7502], ["U", "2a", 0, 0, 0], ["Zr", "2d", 0.5, 0, 0.5], ["O", "4e", 0.1642, 0.0321, 0.2591], ["O", "4e", 0.2636, 0.6992, 0.0487], ["O", "4e", 0.3547, 0.2131, 0.0497]], "relaxed_in": "r²SCAN+U (U = 1 eV on uranium)", "starting_structure": "a calculated one from the Alexandria database"}, "values": {"filled_shells": {"U 6d": {"electrons_per_atom": 1.5, "centre_eV": -5.2, "lower_mark_eV": -6.1, "upper_mark_eV": -4.0}, "U 5f": {"electrons_per_atom": 2.8, "centre_eV": -1.36, "lower_mark_eV": -4.5, "upper_mark_eV": 0.0}, "Zr 4d": {"electrons_per_atom": 1.8, "centre_eV": -5.34, "lower_mark_eV": -6.1, "upper_mark_eV": -4.2}, "O 2p": {"electrons_per_atom": 5.0, "centre_eV": -4.33, "lower_mark_eV": -5.8, "upper_mark_eV": -3.2}}, "shares_within_0.3_eV_of_the_valence_band_top_percent": {"U 5f": 89, "O 2p": 8, "Zr 4d": 2, "Sr 4d": 1, "the rest": 1}, "shares_within_0.3_eV_of_the_conduction_band_bottom_percent": {"U 5f": 68, "Zr 4d": 18, "O 2p": 5, "Sr 4d": 5, "U 6d": 1, "the rest": 2}, "shares_of_the_highest_filled_state_percent": {"U 5f": 88, "O 2p": 10, "Sr 4d": 1, "the rest": 1}, "shares_of_the_lowest_empty_state_percent": {"U 5f": 68, "Zr 4d": 21, "Sr 4d": 6, "O 2p": 4, "the rest": 2}}, "ground_state": {"method": "r²SCAN+U", "program": "dft", "energy_above_hull_meV_per_atom": 27, "magnetic_order": "antiferromagnetic", "kind_of_order_is_decided_in_this_method": false}, "notes_on_the_results": {"notes": ["The remaining notes are on the crystal's structure and ground state.", "The magnetic order is undecided, since the lowest states are too close to rank with confidence.", "The gap depends on the order: in r²SCAN+U and on the same k-points, another state, with a net moment of 2.0 μB per formula unit, has a gap that is 0.12 eV narrower.", "The electrons with a U may settle in several states, and this is the lowest that a search found in this cell."]}, "run_times": {"this_property": ["r²SCAN+U single point with density of states, 2 runs (20 atoms, 60 k-points, 630-point k-mesh for the density of states, spin-polarised): 2.9 to 6.1 min each on 16 vCPUs (Intel Xeon).", "Of these, the runs added for the analysis of the shells (methods run: r²SCAN+U) used 97 vCPU-minutes.", "Of these, the runs added for the analysis of the band edges (methods run: r²SCAN+U) used 47 vCPU-minutes.", "A calculation may also rest on runs that weren't added for it."]}}